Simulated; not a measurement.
{"property": "core-level binding energies and their shifts (XPS)", "molecule": "[Al(NMe2)3]2", "molecule_name": "tris(dimethylamido)aluminium dimer", "structure_from": "One conformer of a single free molecule, which r²SCAN+rVV10 in our DFT code relaxed from the learned potential OrbMol's. Some such vapours are largely dimers, and some of these compounds may never have been made.", "definition": "A binding energy is the energy that takes one electron out of that atom's core shell, with the other electrons relaxed and the nuclei held, as in the main line of an X-ray photoelectron spectrum (XPS). It counts from the vacuum level. A shift is this line less the other, so that a positive one is a higher binding energy. Its initial-state part is the change in the depth of the shell's Kohn–Sham level without a hole, and its final-state part is the rest, which is negative where the hole is better screened. Satellites, multiplets and vibrations are left out.", "method": "Plane-wave PAW DFT in VASP 6.6.1, in r²SCAN, HSE06, RPBE and PBEsol, all on that one structure, with a cutoff of 450 eV, real-space projectors, Gaussian smearing of 0.05 eV and a cube 20 Å wide, with the Coulomb kernel cut off. The PAW files are Al_GW, C, N_GW and H. Each energy is the difference of two self-consistent total energies, with and without the hole (ΔSCF). The hole is spherical and has no spin, and the rest of the core is frozen. The runs have no spin. The electron leaves the molecule. With a hole the bands' fillings are held, with few or no empty bands, so VASP's warnings of too few bands and of their order are expected. The energy is minimised until a step gains under 3 meV, or for at most 40 steps (twice, if those still gain over 30), in PBEsol from the ground state's orbitals, and then in each other functional from the last one's. That aims at the state which grows out of the ground state, though where the hole pulls an empty level down, electrons can drift into it. Charges are Bader's, from critic2, and count the hole's own. They're only a rough guide to a shift, since a hole makes its atom's basin swell, and the border between two atoms of one element moves easily.", "scale": "The calculation gives only differences, so each functional is made to match one measured line of each element, which no shift depends on: Al 2p3/2 at 72.7 eV from the Fermi level in aluminium (as given by Preobrajenski et al., 2021), with HSE06 made to match r²SCAN on AlCl3 gas instead; C 1s at 290.84 eV in CH4 gas (as given by Wang and Chong, 2025); N 1s at 405.52 eV in NH3 gas (as given by Jana and Herbert, 2023). ", "known_errors": "Our lab check was on free molecules. r²SCAN missed 90 measured shifts between two gases or two atoms of one by 0.14 eV on average, or 7% of their mean size (HSE06 by 0.16 eV, RPBE by 0.21 eV and PBEsol by 0.17 eV), and by 0.8 at most, and had the right sign in 86 of the 86 of 0.2 eV or more. That met our own marks. It didn't cover all of this molecule's elements. The scale of Al is set in a metallic crystal, and carries over to other materials less well. On such scales r²SCAN's binding energies of gases were off from measurements by -0.1 to +0.1 eV for Sn, -1.2 to -0.3 eV for Ti, -1.1 to -0.3 eV for Cr, +0.3 to +0.4 eV for Fe and +0.2 to +0.9 eV for Co (at most 0.3%), and no other element was tested. A distance between such a line and another element's has that error too, and shifts between like compounds should be surer. On the molecules by which we chose the PAW files, r²SCAN's shifts differed on average from those of all-electron PySCF, whose whole core relaxes, by 0.15 eV for Al (6%; 6 molecules; 0.09 eV in the final-state part alone), 0.05 eV for C (1%; 10 molecules; 0.03 eV in the final-state part alone) and 0.04 eV for N (1%; 8 molecules; 0.02 eV in the final-state part alone). A line also depends on its structure: bonds 0.02 Å shorter moved one molecule's Hf 4f by 0.22 eV.", "lines": [{"line": "Al 2p3/2", "atom": "Al1", "which_is": "Al bonded to 4 N", "atoms_like_it_with_itself": 2, "bond_lengths_ang": {"N": [1.8, 1.8, 1.96, 1.96]}, "binding_energy_eV": {"r²SCAN": 78.37, "HSE06": 78.32, "RPBE": 78.31, "PBEsol": 78.22}, "shifts": [{"from": "free AlCl3's Al bonded to 3 Cl", "eV": {"r²SCAN": -4.27, "HSE06": -4.32, "RPBE": -4.08, "PBEsol": -4.19}, "initial-state_part_in_r²SCAN_eV": -3.77, "final-state_part_in_r²SCAN_eV": -0.5}], "in_r²SCAN": {"bader_charge_without_and_with_the_hole_e": [2.4, 2.71], "range_of_the_like_atoms'_initial-state_shifts_from_this_one_eV": [0.0, 0.2]}}, {"line": "C 1s", "atom": "C2", "which_is": "C bonded to 3 H and N", "atoms_like_it_with_itself": 8, "bond_lengths_ang": {"H": [1.09, 1.1, 1.1], "N": [1.44]}, "binding_energy_eV": {"r²SCAN": 290.79, "HSE06": 290.8, "RPBE": 290.71, "PBEsol": 290.78}, "shifts": [{"from": "free CH4's C bonded to 4 H", "eV": {"r²SCAN": -0.05, "HSE06": -0.04, "RPBE": -0.13, "PBEsol": -0.06}, "initial-state_part_in_r²SCAN_eV": 0.82, "final-state_part_in_r²SCAN_eV": -0.87}], "in_r²SCAN": {"bader_charge_without_and_with_the_hole_e": [0.42, -0.74], "range_of_the_like_atoms'_initial-state_shifts_from_this_one_eV": [-0.23, 0.06]}}, {"line": "N 1s", "atom": "N3", "which_is": "N bonded to 2 C and Al", "atoms_like_it_with_itself": 4, "bond_lengths_ang": {"C": [1.44, 1.44], "Al": [1.8]}, "binding_energy_eV": {"r²SCAN": 402.97, "HSE06": 402.96, "RPBE": 402.91, "PBEsol": 403.14}, "shifts": [{"from": "free NH3's N bonded to 3 H", "eV": {"r²SCAN": -2.55, "HSE06": -2.56, "RPBE": -2.61, "PBEsol": -2.38}, "initial-state_part_in_r²SCAN_eV": -0.73, "final-state_part_in_r²SCAN_eV": -1.82}], "in_r²SCAN": {"bader_charge_without_and_with_the_hole_e": [-1.5, -1.29], "range_of_the_like_atoms'_initial-state_shifts_from_this_one_eV": [-0.06, 0.11]}}, {"line": "C 1s", "atom": "C4", "which_is": "C bonded to 3 H and N", "atoms_like_it_with_itself": 4, "bond_lengths_ang": {"H": [1.09, 1.09, 1.09], "N": [1.48]}, "binding_energy_eV": {"r²SCAN": 291.19, "HSE06": 291.22, "RPBE": 291.1, "PBEsol": 291.14}, "shifts": [{"from": "free CH4's C bonded to 4 H", "eV": {"r²SCAN": 0.35, "HSE06": 0.38, "RPBE": 0.26, "PBEsol": 0.3}, "initial-state_part_in_r²SCAN_eV": 1.4, "final-state_part_in_r²SCAN_eV": -1.05}], "in_r²SCAN": {"bader_charge_without_and_with_the_hole_e": [0.28, -0.78], "range_of_the_like_atoms'_initial-state_shifts_from_this_one_eV": [-0.11, 0.02]}}, {"line": "N 1s", "atom": "N5", "which_is": "N bonded to 2 C and 2 Al", "atoms_like_it_with_itself": 2, "bond_lengths_ang": {"C": [1.48, 1.48], "Al": [1.96, 1.98]}, "binding_energy_eV": {"r²SCAN": 404.23, "HSE06": 404.29, "RPBE": 404.18, "PBEsol": 404.36}, "shifts": [{"from": "free NH3's N bonded to 3 H", "eV": {"r²SCAN": -1.29, "HSE06": -1.23, "RPBE": -1.34, "PBEsol": -1.16}, "initial-state_part_in_r²SCAN_eV": 0.73, "final-state_part_in_r²SCAN_eV": -2.02}], "in_r²SCAN": {"bader_charge_without_and_with_the_hole_e": [-1.54, -1.34]}}], "agreement_of_the_functionals": {"shifts_whose_sign_they_agree_on": 4, "shifts_whose_sign_they_disagree_on": 0, "other_shifts_within_0.1_eV_of_zero_in_one_or_more": 1, "their_mean_span": "0.17 eV, or 10% of the shifts' mean size"}, "structure": {"about": "In Å. The atoms with lines are numbered.", "atoms": ["Al1 0.00 0.00 0.00", "C2 2.53 -3.35 2.02", "N3 -0.50 1.37 -1.05", "C4 0.87 2.05 1.87", "N5 0.64 0.59 1.76", "C -1.00 -2.59 0.87", "N -1.15 -1.38 0.11", "C -2.40 -1.36 -0.62", "H -0.06 -2.60 1.43", "H -1.01 -3.49 0.22", "H -1.82 -2.73 1.60", "H -2.48 -2.21 -1.32", "H -3.27 -1.44 0.06", "H -2.51 -0.44 -1.19", "C -0.39 1.33 -2.49", "C -1.43 2.39 -0.63", "H -1.37 1.21 -2.98", "H 0.07 2.25 -2.90", "H 0.23 0.49 -2.81", "H -2.42 2.28 -1.11", "H -1.08 3.41 -0.88", "H -1.60 2.36 0.45", "C 1.92 -1.91 -1.05", "N 1.83 -0.60 -0.39", "C 2.64 0.37 -1.16", "H 2.96 -2.27 -1.07", "H 1.58 -1.84 -2.09", "H 1.30 -2.64 -0.54", "H 2.37 0.33 -2.22", "H 3.71 0.16 -1.07", "H 2.46 1.39 -0.82", "Al 2.31 -0.44 1.52", "C 4.24 1.81 1.48", "N 3.83 0.47 1.86", "C 4.90 -0.18 2.58", "H 3.46 2.33 0.93", "H 4.49 2.42 2.36", "H 5.13 1.79 0.84", "H 5.15 0.36 3.51", "H 5.82 -0.24 1.98", "H 4.62 -1.20 2.85", "C 2.11 -1.92 3.87", "N 2.20 -2.00 2.42", "H 3.02 -2.31 4.35", "H 1.26 -2.50 4.27", "H 2.00 -0.89 4.20", "H 3.45 -3.70 2.50", "H 1.74 -4.07 2.31", "H 2.67 -3.43 0.95", "C -0.22 0.18 2.88", "H -0.07 2.57 2.06", "H 1.57 2.27 2.68", "H 1.28 2.45 0.94", "H 0.21 0.51 3.84", "H -1.22 0.63 2.79", "H -0.33 -0.90 2.90"]}, "run_times": ["the ground state of a molecule in VASP, in PBEsol and then RPBE and then r²SCAN and then HSE06 (56 atoms): 649 s on 16 vCPUs (AMD EPYC).", "a core hole of a molecule in VASP, in PBEsol and then RPBE and then r²SCAN and then HSE06, 5 runs (56 atoms): 387 to 561 s each on 16 vCPUs (AMD EPYC, Intel Xeon)."]}